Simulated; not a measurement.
{"formula": "TaWSi4", "space_group": "C2/m", "property": "electric field gradients and quadrupole couplings", "method": {"name": "r²SCAN", "program": "dft", "known_error": "In our tests on 74 crystals, 83 quadrupole couplings of various elements lay typically 10% from the measured ones, and within 25% four times in five, though small ones can be far off."}, "notes": ["The gradients are for atoms at rest. Vzz is the tensor's principal value of largest size. A coupling is the size of eQVzz/h, for the isotope's tabulated quadrupole moment Q (Stone, IAEA, INDC(NDS)-0833, 2021). A site's number counts its element's sites in the structure's order.", "Spin–orbit coupling is left out, which can move the gradients at and beside Ta and W. In our tests it moved some heavy elements' by next to nothing, and Bi's in Bi₂Se₃ by over half.", "We haven't compared a gradient at W with measurement, so the known error doesn't cover it."], "caution": "Some of these results are doubtful; see the notes after them.", "structure": {"cell": {"a": 8.594, "b": 3.237, "c": 6.489, "beta": 112.08}, "sites": [["Ta", "2a", 0, 0, 0], ["W", "2c", 0, 0, 0.5], ["Si", "4i", 0.3338, 0, 0.1713], ["Si", "4i", 0.3337, 0, 0.6631]], "relaxed_in": "r²SCAN", "starting_structure": "a calculated one from the Alexandria database"}, "values": {"sites": {"Ta": {"Vzz_1e21_V_per_m2": -11.3, "asymmetry": 0.9, "Vzz_axis": "towards a neighbouring Si", "isotope": "181Ta", "quadrupole_coupling_size_MHz": 862, "highest_NQR_line_MHz": 169}, "W": {"Vzz_1e21_V_per_m2": -9.63, "asymmetry": 0.87}, "Si1": {"Vzz_1e21_V_per_m2": -1.24, "asymmetry": 0.31}, "Si2": {"Vzz_1e21_V_per_m2": -0.78, "asymmetry": 0.18}}}, "ground_state": {"method": "r²SCAN", "program": "dft", "energy_above_hull_meV_per_atom": 38, "magnetic_order": "none"}, "notes_on_the_results": {"notes": ["By Löwdin's projections, Ta's d orbitals hold 4.47 electrons, and dxy + dx²−y² − (dxz + dyz)/2 − dz² is −0.08, with z along the axis of Vzz. These counts move charge from anions to cations, so they compare only between sites with like neighbours, and to about 0.03 electron. A positive imbalance makes Vzz more positive, but uneven p orbitals, which aren't counted, often outweigh it.", "At W, Si1 and Si2, a coarser mesh of k-points may change the gradient by up to a quarter, or by 0.04 × 10²¹ V/m² where it is small.", "Where the asymmetry is near 1, Vzz's sign and axis say little."]}, "run_times": {"this_property": ["r²SCAN single point with electric field gradients, 2 runs (6 atoms): 11 s (2,304 k-points) and 22 s (5,408 k-points) on 16 vCPUs (AMD EPYC).", "r²SCAN single point (6 atoms, 1,152 k-points): 19 s on 4 vCPUs (AMD EPYC).", "Together these used 10 vCPU-minutes."]}}